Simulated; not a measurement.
{"compound": "Cu(C8H13O3)2(H2O)", "formula": "C16H28CuO7", "g_per_mol": 395.9, "ligands_with_charges_guessed_from_their_bond_lengths": {"C8H13O3": "CC([O-])=CC(=O)OC(C)(C)C, bound by 2 O", "H2O": "O, bound by 1 O"}, "crystal": "The start is a measured structure (Patnaik et al., 1996, doi:10.1107/S0108270195012157; COD 2004751). As it's used here, it's in Pnma and is made of molecules, with 4 C16H28CuO7 in a primitive cell.", "sought": "its enthalpy of sublimation and vapour pressure", "method": "Plane-wave PAW DFT in VASP 6.6.1, at 520 eV, without spin–orbit coupling. rev-vdW-DF2 relaxed the crystal, with its cell and in its starting symmetry unless a mode at Γ proved clearly unstable, and the free molecule. r²SCAN-D4, r²SCAN+rVV10 and, in all but the dearest crystals, PBE0-D4 are single points on those structures. The compound is taken to stay this crystal and to evaporate whole: melting, other crystal forms, the loss of a ligand and decomposition weren't calculated, so a value doesn't show that it can be sublimed.", "no_result": "The free molecule's relaxation failed, or changed its bonds.", "run_times": ["r²SCAN single point on a molecule, to choose its spin, in VASP, 2 runs (52 atoms): 216 to 573 s each on 16 vCPUs (AMD EPYC).", "rev-vdW-DF2 relaxation of a crystal and its cell in VASP (208 atoms): 2,945 s on 32 vCPUs (AMD EPYC).", "single points on a crystal, up to r²SCAN+rVV10, in VASP (208 atoms): 1,160 s on 32 vCPUs (AMD EPYC).", "rev-vdW-DF2 single point on a molecule in its crystal's shape, in VASP (52 atoms): 357 s on 16 vCPUs (Intel Xeon).", "a search of a molecule's shapes, with the learned potential OrbMol-v2 (52 atoms): 176 s on 8 vCPUs (AMD EPYC).", "rev-vdW-DF2 relaxation of a molecule in VASP, 2 runs (52 atoms): 6,137 to 8,415 s each on 16 vCPUs (AMD EPYC, Intel Xeon)."]}